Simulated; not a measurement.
{"formula": "Y7FeCl12", "space_group": "R-3", "property": "orbital make-up of the electronic states", "method": {"name": "r²SCAN+rVV10, with Löwdin's projections of the states", "program": "our DFT code", "known_error": "In our tests on 61 crystals, our DFT code and VASP agreed within 0.05 eV on a centre and 1 point on a share nine times in ten, but another choice of orbitals often changes a share by 10 to 60% of itself, and typically moves a centre by 0.1 eV, or by 0.3 for an early metal's d and 0.7 for a metal's p."}, "notes": ["Our DFT code projects the states on free atoms' orbitals, made orthogonal by Löwdin's method, and our own script averages over energy, so counts and shares are approximate.", "A shell's centre is the mean energy of the middle 80% of its filled states, over all its element's atoms, and its marks are the means around their 10% and 90% points. Its count includes its share of the bonds, so a formally empty shell has one too.", "Energies are from the valence-band top, and states are counted down to −12 eV, or −17 for Y 4d and Cl 3p. A shell may have gaps between its marks, so its centre is a mean and needn't be a level. Weight in a distant band can pull a mark far out, and the centre too.", "The shares of the highest filled and the lowest empty state are means over any states that are degenerate with them. Those within 0.3 eV can differ, since a flatter band nearby can outweigh that state.", "The rest of the states lies in shells that aren't named, such as most elements' outer s, or in no orbital, as between the atoms. Most metals' empty p shells aren't projected on, so their neighbours' counts and shares take in part of that weight.", "The d shell of Y is wide enough to take in part of the neighbours' states, so its weight in the filled states can be too high.", "The remaining notes are on the crystal's structure and ground state.", "Without a U, the gap in r²SCAN+rVV10 of a compound with moments on an open d shell can be several times too narrow.", "r²SCAN+rVV10 can choose the wrong magnetic order, or give one to a crystal that really has none.", "r²SCAN puts the magnetic metals Cr, Fe and Co too low in energy beside many of their compounds, so this crystal's energy above the hull may be too high."], "caution": "The crystal's structure or ground state is in some doubt; see the notes after the results.", "values": {"filled_shells": {"Y 4d": {"electrons_per_atom": 1.8, "centre_eV": -3.26, "lower_mark_eV": -6.8, "upper_mark_eV": -0.2}, "Fe 3d": {"electrons_per_atom": 6.9, "centre_eV": -1.5, "lower_mark_eV": -1.8, "upper_mark_eV": -1.1}, "Cl 3p": {"electrons_per_atom": 5.4, "centre_eV": -6.08, "lower_mark_eV": -7.0, "upper_mark_eV": -5.2}}, "shares_within_0.3_eV_of_the_valence_band_top_percent": {"Y 4d": 74, "Cl 3p": 7, "Fe 3d": 1, "the rest": 18}, "shares_within_0.3_eV_of_the_conduction_band_bottom_percent": {"Y 4d": 78, "Cl 3p": 8, "Fe 3d": 3, "the rest": 11}, "shares_of_the_highest_filled_state_percent": {"Y 4d": 74, "Cl 3p": 7, "the rest": 19}, "shares_of_the_lowest_empty_state_percent": {"Y 4d": 78, "Cl 3p": 5, "Fe 3d": 1, "the rest": 16}}, "structure": {"cell": {"a": 13.879, "c": 9.65}, "sites": [["Y", "3a", 0, 0, 0], ["Y", "18f", 0.0422, 0.1675, 0.3494], ["Fe", "3b", 0, 0, 0.5], ["Cl", "18f", 0.0204, 0.5844, 0.1597], ["Cl", "18f", 0.0464, 0.176, 0.8437]], "relaxed_in": "r²SCAN+rVV10", "starting_structure": "a guess, made by putting other elements into another crystal's structure, and relaxing or resizing it with learned potentials"}, "ground_state": {"method": "r²SCAN+rVV10", "program": "our DFT code", "energy_above_hull_meV_per_atom": 40, "magnetic_order": "antiferromagnetic"}, "notes_on_the_results": {"notes": ["The remaining notes are on the crystal's structure and ground state.", "In its magnetic order, a distortion strains the crystal by up to 0.8% and shifts atoms by up to 0.03 Å, which is averaged out in the structure that is given."]}, "run_times": {"this_property": ["Our DFT code, r²SCAN+rVV10 single point with density of states (40 atoms, 48 k-points, 196-point k-mesh for the density of states, spin-polarised): 23 min on 16 vCPUs (Intel Xeon)."]}}